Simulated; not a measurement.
{"title": "On amorphous AlOF, one Al atom takes 3 OCH₃ in exchange for the surface's halide", "sort": "ligand exchange", "process": "A model of a step in thermal atomic layer etching. Materials and reagents are varied systematically, so this pair needn't be a known or workable etch.", "surface": "amorphous AlOF. The reacting atom is one of the top Al atoms, chosen for its bonds to F. As prepared it has 4 F and 2 O as neighbours, of which 1 F is terminal. But the starting surface here is a rebuilt form that a search found, 0.21 eV below the prepared one in r²SCAN+rVV10, in which the Al atom has 4 F and 2 O as neighbours. An O and an F have also traded sites about 5 Å from that atom, which gives 0.05 eV of that gain.", "notation": "Each energy is that of its equation's right side less the left, so it's negative where energy is released. What isn't in square brackets is a gas.", "series": [{"series": "On fluorides and fluorinated surfaces, a metal atom takes 3 OCH₃ in exchange for the surface's halide", "what_changes": "the surface", "here": "amorphous AlOF"}, {"series": "On amorphous AlOF, one Al atom takes 3 of an anionic ligand in exchange for the surface's halide", "what_changes": "the ligand", "here": "OCH₃"}, {"series": "On amorphous AlOF, one Al atom takes one OCH₃ after another", "what_changes": "their number", "here": 3}, {"series": "On fluorides and fluorinated surfaces, a metal atom takes as many OCH₃ as its valence", "what_changes": "the surface", "here": "amorphous AlOF"}], "method": {"slab": "The slab is the lowest of 16 melts that were quenched within about 25 ps by the learned potential PET-MAD with D3(BJ). Both its sides were relaxed in r²SCAN+rVV10 before its lowest atoms were held. For this record DFT relaxed all but the 50 held atoms of the slab's 108 (Al₃₆O₃₆F₃₆), in a periodic cell of 11.80 by 11.80 Å at 90° (1.39 nm²) that is 30 Å high.", "dft": "Plane-wave PAW DFT in our DFT code, with a cutoff of 570 eV (around which the plane waves fade out), the Γ point alone, Gaussian smearing of 0.02 eV and a dipole correction. Each gas is one molecule in a box, at the same cutoff. Structures were converged on r²SCAN+rVV10's own forces, to 0.03 eV/Å unless a doubt says otherwise, by our optimiser, in which a learned potential only chooses the next point. Each energy is then a single point with a search for lower electronic states, magnetic ones included. The values in HSE06-D3(BJ), rev-vdW-DF2, RPBE and ωB97M-V are such single points on r²SCAN+rVV10's structures, and not those methods' own minima or saddles. RPBE has no dispersion term, so can put a state that dispersion binds, as it does a large adsorbed molecule, far too high.", "search": "Each changed surface was searched with the potential PET-MAD-S 1.6, learned from r²SCAN without spin, with D3(BJ) added, in 432 to 672 relaxations from random starts, short hot dynamics, ligands placed anew and hops of anions. Only forms in which every ligand is whole and bonded to the reacting atom, and no other metal atom has moved by over 1.6 Å, were counted. Those counts include a deeper search, from new starts and with more moves of anions, for the starting surface, the surface with 2 OCH₃ on its Al atom and 2 F fewer, the surface with 3 OCH₃ on its Al atom and 3 F fewer and the surface without its Al atom and 3 F. The prepared surface stays the start unless DFT puts another form over 0.1 eV lower. A further search began from a form of the state before that DFT had relaxed. The vacancy was also searched without the limit on moves. More starts were then made from these states' forms and their relatives' (with other ligands, or more or fewer, on this slab or a like one), and most were first relaxed and ranked with a second learned potential. Such a start led DFT to the given form of [the starting surface], [the surface without its Al atom and 3 F] and [the surface without its Al atom and 3 F, with its other metal atoms free to change sites]. This record's counts and times leave out that ranking, and the starts that weren't kept. Molecules' shapes and spins were searched with the learned potential OrbMol-v2. DFT relaxed the lowest one or few of each, and its own lowest is given. A lower form may exist."}, "known_errors": ["This sort missed our check against the temperatures at which chlorosilanes and TiCl₄ begin to etch fluoride powders, which tests only an order. Over 17 cases, the energy of an atom's whole removal from one flat face in r²SCAN+rVV10 put 28 of 38 like pairs (74%) in the measured order, where the mark was 75% and chance gives 50%. Those cases rest on seven slabs, and no other ligand or sort of surface was tested.", "A search with twice the effort and another seed led DFT to a form of one of the changed surfaces over 0.1 eV lower in 11 of 46 repeated cases (by up to 1.33 eV). Those repeats were made without any deeper search. On halides, slabs with 1.5 to 2.1 times the atoms changed 12 cases' energies by 0.076 eV on average (2.1% of their mean size), and by at most 0.22. VASP, on the same structures and where it found the same total moments, changed 26 cases' energies by 0.035 eV on average (1.3% of their mean size), and by at most 0.18. A finer k-mesh changed 24 cases' energies by 0.007 eV on average (0.2% of their mean size), and by at most 0.08.", "With two or more ligands on the atom, one search alone can miss a far lower form. ", "Molecules and crystals passed our check of the changes between like cases, against measured or tabulated enthalpies, which include the vibrations that these energies lack. r²SCAN+rVV10's mean errors, with their shares of the enthalpies' mean size, were 0.17 eV (5%) for 19 sublimations of halides, 0.10 eV (9%) for 13 gaseous dimers and adducts, 0.31 eV (33%) for 9 gas reactions that each exchange two to four F for Cl (half of it from InF₃ alone) and 0.33 eV (35%) for 4 reactions that form gaseous acetylacetonates. In the first two groups its values mostly lie above the enthalpies. On r²SCAN+rVV10's structures the four shares were 4, 8, 50 and 52% in HSE06-D3(BJ); 11, 10, 39 and 46% in rev-vdW-DF2; 43, 42, 41 and 53% in RPBE; 4, 5, 35 and 24% in ωB97M-V.", "Energies are electronic ones, extrapolated to no smearing, with no zero-point, thermal or entropy terms and no spin–orbit coupling. They hold for this slab and coverage, and the slab's size wasn't varied for this case.", "These are differences between minima. No barrier was calculated, nor any decomposition of the ligands, and each gas is the one written molecule, though some would condense or form larger ones."], "doubts": ["An amorphous surface has many unlike sites, and this is one site of one small model."], "values": [{"quantity": "energy to take up the last ligand from its acid", "definition": "[the surface with 2 OCH₃ on its Al atom and 2 F fewer] + CH₃OH → [the surface with 3 OCH₃ on its Al atom and 3 F fewer] + HF", "eV": {"r²SCAN+rVV10": 0.34, "HSE06-D3(BJ)": 0.28, "rev-vdW-DF2": 0.33, "RPBE": 0.71, "ωB97M-V": 0.28}, "agreement": "The 4 methods with dispersion agree on the sign, and span 0.06 eV, or 18% of r²SCAN+rVV10's value. RPBE, without dispersion, has the same sign as r²SCAN+rVV10."}, {"quantity": "energy for the atom to leave with its ligands", "definition": "[the surface with 3 OCH₃ on its Al atom and 3 F fewer] → [the surface without its Al atom and 3 F] + Al(OCH₃)₃", "eV": {"r²SCAN+rVV10": 6.48, "HSE06-D3(BJ)": 6.26, "rev-vdW-DF2": 5.66, "RPBE": 3.28, "ωB97M-V": 6.44}, "agreement": "The 4 methods with dispersion agree on the sign, and span 0.82 eV, or 13% of r²SCAN+rVV10's value. RPBE, without dispersion, has the same sign as r²SCAN+rVV10."}, {"quantity": "energy for the atom to leave as its plain halide", "definition": "[the starting surface] → [the surface without its Al atom and 3 F] + AlF₃", "eV": {"r²SCAN+rVV10": 5.57, "HSE06-D3(BJ)": 5.24, "rev-vdW-DF2": 4.59, "RPBE": 2.79, "ωB97M-V": 5.41}, "agreement": "The 4 methods with dispersion agree on the sign, and span 0.98 eV, or 18% of r²SCAN+rVV10's value. RPBE, without dispersion, has the same sign as r²SCAN+rVV10."}, {"quantity": "energy of the whole removal from this site", "definition": "[the starting surface] + 3 CH₃OH → [the surface without its Al atom and 3 F] + Al(OCH₃)₃ + 3 HF", "eV": {"r²SCAN+rVV10": 7.13, "HSE06-D3(BJ)": 6.71, "rev-vdW-DF2": 6.07, "RPBE": 4.46, "ωB97M-V": 6.91}, "agreement": "The 4 methods with dispersion agree on the sign, and span 1.06 eV, or 15% of r²SCAN+rVV10's value. RPBE, without dispersion, has the same sign as r²SCAN+rVV10."}, {"quantity": "energy of the vacancy's healing", "definition": "[the surface without its Al atom and 3 F] → [the surface without its Al atom and 3 F, with its other metal atoms free to change sites]", "eV": {"HSE06-D3(BJ)": -0.72, "rev-vdW-DF2": -0.57, "RPBE": -0.14, "ωB97M-V": -0.73}}, {"quantity": "dimerisation energy of the product", "definition": "2 Al(OCH₃)₃ → (Al(OCH₃)₃)₂", "eV": {"r²SCAN+rVV10": -2.89, "HSE06-D3(BJ)": -2.78, "rev-vdW-DF2": -2.58, "RPBE": -1.98, "ωB97M-V": -2.81}, "agreement": "The 4 methods with dispersion agree on the sign, and span 0.31 eV, or 11% of r²SCAN+rVV10's value. RPBE, without dispersion, has the same sign as r²SCAN+rVV10."}, {"quantity": "energy to take up the last ligand from another reagent", "definition": "[the surface with 2 OCH₃ on its Al atom and 2 F fewer] + Si(CH₃)₃(OCH₃) → [the surface with 3 OCH₃ on its Al atom and 3 F fewer] + SiF(CH₃)₃", "eV": {"r²SCAN+rVV10": -0.2, "HSE06-D3(BJ)": -0.23, "rev-vdW-DF2": -0.18, "RPBE": 0.1, "ωB97M-V": -0.23}, "agreement": "The 4 methods with dispersion agree on the sign, and span 0.05 eV, or 25% of r²SCAN+rVV10's value. RPBE, without dispersion, has the opposite sign to r²SCAN+rVV10."}, {"quantity": "energy of the whole removal from this site by that reagent", "definition": "[the starting surface] + 3 Si(CH₃)₃(OCH₃) → [the surface without its Al atom and 3 F] + Al(OCH₃)₃ + 3 SiF(CH₃)₃", "eV": {"r²SCAN+rVV10": 5.49, "HSE06-D3(BJ)": 5.18, "rev-vdW-DF2": 4.57, "RPBE": 2.61, "ωB97M-V": 5.36}, "agreement": "The 4 methods with dispersion agree on the sign, and span 0.92 eV, or 17% of r²SCAN+rVV10's value. RPBE, without dispersion, has the same sign as r²SCAN+rVV10."}], "notes": ["With 2 OCH₃, 1 of the surface's own O has changed site. That state's energy includes this, on which the methods can differ much.", "With 3 OCH₃, 1 of the surface's own O has changed site. That state's energy includes this, on which the methods can differ much.", "Around the vacancy, 1 of the surface's own O has changed site. That state's energy includes this, on which the methods can differ much.", "The energies of leaving and removal are to the vacancy at the atom's own site. Adding the energy of healing gives them once its neighbours have moved."], "states": {"about": "All of these are r²SCAN+rVV10's, unless a key names another method. An atom's number is its place in the cell, and a bonded neighbour is any atom within about 1.3 times the sum of the covalent radii. A slab's gap and edges are those of the whole thin slab at its k-points, surface states and underside included, so they aren't the material's own. Where a molecule has no bound empty level, its LUMO is a state of its box. The dipole is the whole cell's, and is positive where its positive end is on top. Numbers differ from state to state. Positions are those of the reacting atom, its ligands and their bonded neighbours, or of the atoms around a vacancy, with the vacuum along +z.", "each": [{"state": "the starting surface", "formula": "Al₃₆O₃₆F₃₆", "other_starts_relaxed_by_dft_lie_higher_by_eV": [0.05, 0.17, 0.21], "bonded_neighbours_Å": {"Al1": "F51 1.67, F59 1.93, F38 1.97, F57 2.10, O92 1.83, O83 1.92"}, "bonds_that_tie_it_to_the_surface_Å": {"Al1": [1.83, 1.92, 1.93, 1.97, 2.1]}, "bader_charges_e": {"Al1": 2.63}, "gap_eV": {"r²SCAN+rVV10": 4.72, "HSE06-D3(BJ)": 5.81}, "band_edges_from_the_vacuum_eV": {"r²SCAN+rVV10": {"highest_filled": -8.17, "lowest_empty": -3.46}, "HSE06-D3(BJ)": {"highest_filled": -9.03, "lowest_empty": -3.23}}, "dipole_e_Å": -0.18, "positions_Å": "Al1 8.30 4.44 13.32; F38 10.25 4.76 13.24; F51 8.59 3.05 14.20; F57 8.59 6.01 14.68; F59 6.50 4.71 13.95; O83 7.48 3.70 11.75; O92 8.21 5.95 12.31"}, {"state": "the surface with 2 OCH₃ on its Al atom and 2 F fewer", "formula": "Al₃₆C₂H₆O₃₈F₃₄", "other_starts_relaxed_by_dft_lie_higher_by_eV": [0.07, 0.09, 0.17, 0.25, 0.31, 0.39], "bonded_neighbours_Å": {"Al1": "O90 1.82, O81 1.83, O107 1.86, O112 1.89, F38 1.94"}, "bonds_that_tie_it_to_the_surface_Å": {"Al1": [1.82, 1.83, 1.94]}, "ligands'_bonds_to_metal_atoms_Å": ["OCH₃: O107–Al1 1.86, O107–Al30 1.87", "OCH₃: O112–Al1 1.89, O112–Al21 1.81"], "rise_from_its_starting_place_Å": -0.13, "bader_charges_e": {"Al1": 2.61, "O107": -1.44, "O112": -1.46, "sum over the ligands": -1.71}, "gap_eV": {"r²SCAN+rVV10": 4.65, "HSE06-D3(BJ)": 5.76}, "dipole_e_Å": 0.12}, {"state": "the surface with 3 OCH₃ on its Al atom and 3 F fewer", "formula": "Al₃₆C₃H₉O₃₉F₃₃", "other_starts_relaxed_by_dft_lie_higher_by_eV": [0.18, 0.27, 0.27, 0.27], "bonded_neighbours_Å": {"Al1": "O89 1.83, O116 1.89, O111 1.92, O80 1.93, O106 2.09, F38 1.97"}, "bonds_that_tie_it_to_the_surface_Å": {"Al1": [1.83, 1.93, 1.97]}, "ligands'_bonds_to_metal_atoms_Å": ["OCH₃: O106–Al1 2.09, O106–Al3 1.81", "OCH₃: O111–Al1 1.92, O111–Al21 1.80", "OCH₃: O116–Al1 1.89, O116–Al30 1.87"], "rise_from_its_starting_place_Å": 0.02, "bader_charges_e": {"Al1": 2.61, "O106": -1.43, "O111": -1.45, "O116": -1.43, "sum over the ligands": -2.58}, "gap_eV": {"r²SCAN+rVV10": 4.63, "HSE06-D3(BJ)": 5.74}, "band_edges_from_the_vacuum_eV": {"r²SCAN+rVV10": {"highest_filled": -7.34, "lowest_empty": -2.71}, "HSE06-D3(BJ)": {"highest_filled": -8.18, "lowest_empty": -2.44}}, "dipole_e_Å": 0.44, "positions_Å": "Al1 8.27 4.42 13.35; Al3 8.03 7.29 13.62; Al21 5.40 5.79 13.43; Al30 7.76 1.10 14.11; F38 10.23 4.62 13.17; O80 7.53 3.68 11.73; O89 8.17 5.94 12.33; O106 8.67 5.97 14.68; C107 9.03 6.08 16.06; H108 8.71 7.04 16.46; H109 10.11 6.00 16.18; H110 8.55 5.29 16.65; O111 6.48 4.48 14.03; C112 6.18 4.14 15.41; H113 6.95 3.48 15.80; H114 6.14 5.05 16.02; H115 5.23 3.62 15.45; O116 8.62 2.76 14.17; C117 9.74 2.68 15.10; H118 10.66 2.43 14.57; H119 9.87 3.64 15.60; H120 9.52 1.92 15.86"}, {"state": "CH₃OH", "formula": "CH₄O", "bonded_neighbours_Å": {"H1": "O2 0.96"}, "bader_charges_e": {"H1": 0.56, "O2": -1.11}}, {"state": "HF", "formula": "HF", "bonded_neighbours_Å": {"H1": "F2 0.92"}, "bader_charges_e": {"H1": 0.72, "F2": -0.72}}, {"state": "the surface without its Al atom and 3 F", "formula": "Al₃₅O₃₆F₃₃", "other_starts_relaxed_by_dft_lie_higher_by_eV": [0.07, 0.2, 0.29, 0.48], "bonded_neighbours_Å": {"F53": "Al2 1.87, Al7 2.02, Al22 2.11", "F55": "Al20 1.65", "O79": "Al6 1.68, Al22 1.73", "F37": "Al30 1.81, Al2 2.04", "Al22": "O79 1.73, O78 1.76, O81 1.82, O70 1.88, F53 2.11", "Al2": "O77 1.79, O100 1.83, O98 1.85, F53 1.87, F37 2.04", "Al30": "O94 1.76, O83 1.76, F37 1.81, F41 1.97, F54 2.11", "Al7": "O77 1.74, O97 1.76, O70 1.77, O83 1.82, F53 2.02"}, "gap_eV": {"r²SCAN+rVV10": 4.29, "HSE06-D3(BJ)": 5.41}, "dipole_e_Å": -0.19, "positions_Å": "Al2 20.20 7.27 13.61; Al7 21.09 7.03 10.95; Al22 18.78 5.18 10.91; Al30 23.31 5.81 12.74; F37 21.96 6.26 13.87; F53 20.14 5.91 12.34; F55 18.23 4.63 14.16; O79 19.24 3.65 11.57"}, {"state": "Al(OCH₃)₃", "formula": "AlC₃H₉O₃", "other_starts_relaxed_by_dft_lie_higher_by_eV": [0.07], "bonded_neighbours_Å": {"Al1": "O7 1.68, O12 1.68, O2 1.68"}, "bader_charges_e": {"Al1": 2.55, "O2": -1.43, "O7": -1.43, "O12": -1.43}, "homo_lumo_gap_eV": {"r²SCAN+rVV10": 5.85, "HSE06-D3(BJ)": 6.65}, "positions_Å": "Al1 8.82 9.42 8.37; O2 7.90 10.07 7.12; C3 7.09 11.23 7.05; H4 7.47 11.89 6.26; H5 6.07 10.94 6.79; H6 7.07 11.79 7.99; O7 8.88 10.19 9.86; C8 9.56 9.88 11.06; H9 10.21 10.71 11.33; H10 8.83 9.74 11.86; H11 10.16 8.97 10.98; O12 9.67 8.00 8.12; C13 9.81 7.15 7.00; H14 9.22 7.50 6.14; H15 10.86 7.09 6.70; H16 9.46 6.14 7.25"}, {"state": "AlF₃", "formula": "AlF₃", "bonded_neighbours_Å": {"Al1": "F4 1.63, F3 1.63, F2 1.63"}, "bader_charges_e": {"Al1": 2.6, "F4": -0.87}}, {"state": "the surface without its Al atom and 3 F, with its other metal atoms free to change sites", "formula": "Al₃₅O₃₆F₃₃", "other_starts_relaxed_by_dft_lie_higher_by_eV": [0.17, 0.2, 0.35, 0.63, 0.95, 1.04], "bonded_neighbours_Å": {"Al34": "F50 1.65, O79 1.75, O88 1.78, O98 1.83", "F50": "Al34 1.65", "O88": "Al34 1.78, Al7 1.92, Al2 2.00, Al22 2.03", "O79": "Al34 1.75, Al6 1.76, Al22 1.91", "Al2": "O77 1.76, O98 1.86, O88 2.00, F54 1.80, F37 1.88", "F37": "Al30 1.85, Al2 1.88", "Al20": "F40 1.66, O81 1.78, O86 1.79, O98 1.84", "Al30": "O83 1.74, O94 1.74, F37 1.85, F41 1.93, F55 2.10"}, "gap_eV": {"r²SCAN+rVV10": 4.68, "HSE06-D3(BJ)": 5.76}, "dipole_e_Å": -0.18}, {"state": "(Al(OCH₃)₃)₂", "formula": "Al₂C₆H₁₈O₆", "other_starts_relaxed_by_dft_lie_higher_by_eV": [0.05], "bonded_neighbours_Å": {"Al1": "O2 1.69, O7 1.70, O12 1.82, O28 1.83", "Al17": "O18 1.69, O23 1.70, O28 1.82, O12 1.83"}, "bader_charges_e": {"Al1": 2.58, "Al17": 2.58, "O28": -1.47}}, {"state": "Si(CH₃)₃(OCH₃)", "formula": "SiC₄H₁₂O", "bonded_neighbours_Å": {"Si1": "O14 1.65, C6 1.86, C10 1.87, C2 1.87"}, "bader_charges_e": {"Si1": 3.05, "C10": -0.73, "O14": -1.42}}, {"state": "SiF(CH₃)₃", "formula": "SiC₃H₉F", "bonded_neighbours_Å": {"Si1": "F2 1.61, C11 1.86, C3 1.86, C7 1.86"}, "bader_charges_e": {"Si1": 3.06, "F2": -0.88, "C11": -0.75}}]}, "run_times": ["r²SCAN+rVV10 relaxation in our DFT code, with the learned potential PET-MAD choosing the steps, 37 runs (104 to 120 atoms): 40 to 334 s each on 16 vCPUs (AMD EPYC, AMD EPYC 9755, Intel Xeon, Intel Xeon 6975P-C).", "r²SCAN+rVV10 single point in our DFT code, with a search for lower electronic states, 37 runs (104 to 120 atoms): 45 to 381 s each on 16 vCPUs (AMD EPYC, AMD EPYC 9755, Intel Xeon, Intel Xeon 6975P-C).", "search for low forms with the learned potential PET-MAD and D3(BJ), 15 runs (104 to 120 atoms): 757 to 4,035 s each on 16 vCPUs (AMD EPYC, Intel Xeon).", "search for low forms with the learned potential PET-MAD and D3(BJ) (108 atoms): 3,454 s on 32 vCPUs (AMD EPYC).", "rev-vdW-DF2 single point in our DFT code, with a search for lower electronic states, 5 runs (104 to 120 atoms): 50 to 76 s each on 16 vCPUs (AMD EPYC, AMD EPYC 9755, Intel Xeon).", "RPBE single point in our DFT code, with a search for lower electronic states, 5 runs (104 to 120 atoms): 40 to 88 s each on 16 vCPUs (AMD EPYC 9755, Intel Xeon).", "HSE06-D3(BJ) single point in our DFT code, with a search for lower electronic states, 5 runs (104 to 120 atoms): 12 to 19 s each on one H100.", "ωB97M-V single point in our DFT code, with a search for lower electronic states, 5 runs (104 to 120 atoms): 28 to 35 s each on one H100.", "search for a molecule's low forms with the learned potential OrbMol-v2, 7 runs (2 to 31 atoms): 9 to 153 s each on 8 vCPUs (AMD EPYC, Intel Xeon).", "r²SCAN+rVV10 relaxation of a molecule in our DFT code, with the learned potential OrbMol-v2 choosing the steps, 9 runs (2 to 32 atoms): 12 to 78 s each on 16 vCPUs (AMD EPYC, Intel Xeon).", "r²SCAN+rVV10 single point of a molecule in our DFT code, with a search for lower electronic states, 7 runs (2 to 18 atoms): 29 to 109 s each on 8 vCPUs (AMD EPYC, Intel Xeon).", "rev-vdW-DF2 single point of a molecule in our DFT code, with a search for lower electronic states, 6 runs (2 to 18 atoms): 18 to 36 s each on 8 vCPUs (AMD EPYC).", "RPBE single point of a molecule in our DFT code, with a search for lower electronic states, 6 runs (2 to 18 atoms): 9 to 18 s each on 8 vCPUs (AMD EPYC).", "HSE06-D3(BJ) single point of a molecule in our DFT code, with a search for lower electronic states, 4 runs (2 to 14 atoms): 19 to 38 s each on 8 vCPUs (AMD EPYC).", "ωB97M-V single point of a molecule in our DFT code, with a search for lower electronic states, 3 runs (2 to 6 atoms): 63 to 80 s each on 8 vCPUs (AMD EPYC).", "HSE06-D3(BJ) single point of a molecule in our DFT code, with a search for lower electronic states, 3 runs (16 to 32 atoms): 10 to 18 s each on one H200.", "ωB97M-V single point of a molecule in our DFT code, with a search for lower electronic states, 4 runs (14 to 32 atoms): 18 to 26 s each on one H200.", "r²SCAN+rVV10 single point of a molecule in our DFT code, with a search for lower electronic states, 2 runs (32 atoms): 47 to 93 s each on 16 vCPUs (AMD EPYC, Intel Xeon).", "rev-vdW-DF2 single point of a molecule in our DFT code, with a search for lower electronic states (32 atoms): 29 s on 16 vCPUs (AMD EPYC).", "RPBE single point of a molecule in our DFT code, with a search for lower electronic states (32 atoms): 27 s on 16 vCPUs (AMD EPYC).", "a run of our DFT code that needed more memory (14 atoms): 55 s on 8 vCPUs (AMD EPYC)."]}